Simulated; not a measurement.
{"formula": "CaSi2B2O8", "space_group": "P-1", "property": "lattice thermal conductivity", "of": {"temperature_K": 600}, "method": {"name": "the phonons' Boltzmann equation with three-phonon, four-phonon and isotope scattering, and wave-like tunnelling between branches, on forces from r²SCAN", "program": "The DFT code, phono3py 4.13 and FourPhonon 1.3, with our own scripts for the force constants", "known_error": "In our test of r²SCAN near 300 K on 7 crystals with such strongly damped phonons, it was typically a factor of 1.4 from the measured value, and mostly too low."}, "notes": ["The crystal is taken as perfectly ordered, and any mixing of its elements on one kind of site, as in a solid solution, would usually lower the conductivity, and greatly if their masses differ widely.", "The conductivity is a mean over directions, for the perfect lattice as it is at 0 K, whether or not that survives to this temperature.", "The force constants were fitted to the forces in 142 randomly displaced supercells, with Born charges found by perturbation theory with r²SCAN.", "The strongest bonds set the cubic forces' share, which says little of a loosely held atom.", "The carriers' medians are weighted by the heat that each mode carries, and that of the free path needn't be the product of the other two. These medians follow whichever modes still carry the heat, so more scattering can raise them.", "Branches are counted from the lowest at each wavevector.", "The phonons' mesh has 245 wavevectors, and a listed mode's share of the heat is that of all its equivalent wavevectors together. The modes nearest Γ also stand for the longer waves that the mesh misses, so their shares, and those of the lowest frequencies, depend on the mesh.", "Tunnelling between branches is in the conductivity, and is left out of the shares of the heat and of the medians.", "Wavevectors q are in the reciprocal axes of the conventional cell.", "The remaining notes are on the crystal's structure and ground state.", "The gap in r²SCAN is typically 20 to 30% too narrow, by our tests."], "caution": "Some of these results are doubtful; see the notes after them.", "values": {"conductivity_W_per_m_K": 3.0, "conductivity_by_axis_W_per_m_K": {"a": 3.1, "b": 2.9, "c": 3.0}, "principal_conductivities_W_per_m_K": [2.7, 3.0, 3.2], "isotopically_pure_conductivity_W_per_m_K": 3.0, "conductivity_in_100_nm_grains_W_per_m_K": 2.8, "conductivity_by_axis_within_one_100_nm_grain_W_per_m_K": {"a": 3.0, "b": 2.8, "c": 2.9}, "frequency_below_which_heat_is_carried_in_100_nm_grains_cm-1": {"50%": 154, "90%": 759}, "percent_of_heat_by_the_lowest_three_branches_in_100_nm_grains": 45, "lattice_thermal_diffusivity_mm2_per_s": 0.72, "isochoric_heat_capacity_MJ_per_m3_K": 4.15, "heat_carriers": {"median_free_path_nm": 2.2, "median_speed_km_per_s": 4.1, "median_lifetime_ps": 0.64, "percent_of_heat_capacity_that_carries_half_the_heat": 1.2}, "frequency_below_which_heat_is_carried_cm-1": {"50%": 145, "90%": 735}, "percent_of_heat_by_frequency_cm-1": {"0 to 100": 39, "100 to 200": 23, "200 to 300": 8, "300 to 400": 6, "400 to 500": 5, "500 to 600": 4, "600 to 700": 3, "700 to 800": 4, "800 to 900": 2, "900 to 1000": 2, "over 1000": 4}, "percent_of_heat_by_branch": {"1": 12, "2": 20, "3": 17, "4": 6, "5": 4, "6": 2, "7 to 78": 38}, "modes_that_carry_the_most_heat": [{"branch": 2, "at": "q = (0, 0, 1/5)", "equivalent_wavevectors": 2, "frequency_cm-1": 56, "speed_km_per_s": 5.8, "lifetime_ps": 6.2, "percent_of_heat": 4.3}, {"branch": 3, "at": "q = (1/7, 0, 0)", "equivalent_wavevectors": 2, "frequency_cm-1": 82, "speed_km_per_s": 9.7, "lifetime_ps": 2.4, "percent_of_heat": 4.0}, {"branch": 2, "at": "q = (1/7, 0, 0)", "equivalent_wavevectors": 2, "frequency_cm-1": 55, "speed_km_per_s": 6.4, "lifetime_ps": 4.4, "percent_of_heat": 3.3}, {"branch": 2, "at": "q = (0, 1/7, 0)", "equivalent_wavevectors": 2, "frequency_cm-1": 57, "speed_km_per_s": 6.4, "lifetime_ps": 4.2, "percent_of_heat": 3.1}, {"branch": 2, "at": "q = (0, 1/7, −1/5)", "equivalent_wavevectors": 2, "frequency_cm-1": 69, "speed_km_per_s": 5.6, "lifetime_ps": 4.4, "percent_of_heat": 2.7}, {"branch": 3, "at": "q = (0, 0, 1/5)", "equivalent_wavevectors": 2, "frequency_cm-1": 86, "speed_km_per_s": 7.6, "lifetime_ps": 2.0, "percent_of_heat": 2.4}, {"branch": 1, "at": "q = (1/7, 0, 0)", "equivalent_wavevectors": 2, "frequency_cm-1": 47, "speed_km_per_s": 5.3, "lifetime_ps": 4.1, "percent_of_heat": 2.1}, {"branch": 1, "at": "q = (0, 1/7, 0)", "equivalent_wavevectors": 2, "frequency_cm-1": 43, "speed_km_per_s": 5.0, "lifetime_ps": 3.9, "percent_of_heat": 1.8}], "heat_capacity_weighted_anharmonic_linewidth_percent_of_frequency": 5.8, "cubic_forces_at_classical_thermal_displacements_percent_of_harmonic": 14, "four_phonon_percent_of_heat_carrying_phonons_scattering": 15, "tunnelling_percent_of_conductivity": 50}, "structure": {"cell": {"a": 5.65, "b": 5.676, "c": 7.011, "alpha": 104.13, "beta": 90.91, "gamma": 95.82}, "sites": [["Ca", "2i", 0.0822, 0.3171, 0.2211], ["Si", "2i", 0.3152, 0.8254, 0.5109], ["Si", "2i", 0.4344, 0.9054, 0.1564], ["B", "2i", 0.0576, 0.2036, 0.7691], ["B", "2i", 0.3829, 0.5268, 0.7759], ["O", "2i", 0.0406, 0.7621, 0.4113], ["O", "2i", 0.1295, 0.8798, 0.109], ["O", "2i", 0.1906, 0.4353, 0.8792], ["O", "2i", 0.2422, 0.0202, 0.7376], ["O", "2i", 0.3014, 0.5797, 0.6021], ["O", "2i", 0.3873, 0.074, 0.3947], ["O", "2i", 0.4276, 0.6434, 0.2571], ["O", "2i", 0.4897, 0.2103, 0.0829]], "relaxed_in": "r²SCAN", "starting_structure": "a calculated one from the Materials Cloud three-dimensional crystals database, as copied in the data set Massive Atomic Diversity"}, "ground_state": {"method": "r²SCAN", "program": "dft", "energy_above_hull_meV_per_atom": 159, "magnetic_order": "none"}, "notes_on_the_results": {"notes": ["The direction of the lowest principal value lies 32° from the normal to a and c.", "The conductivity would be 11% higher without four-phonon scattering, and unchanged in the relaxation-time approximation.", "Our own correction for the longest sound waves, which phono3py's mesh samples poorly, gives 8% of the conductivity.", "The grains' walls are taken to scatter every phonon. The conductivity in grains includes 1.5 W/(m K) of tunnelling, which was calculated again with the walls' scattering added to the modes' widths. The values by axis within one grain include tunnelling.", "Tunnelling isn't calculated again for the mean values without four-phonon scattering and with one isotope of each element, but is held at 1.5 W/(m K).", "By the fitted force constants, the lowest optical mode at Γ is 98 cm⁻¹, moving the atoms mostly along c, with 81% of its kinetic energy on Ca and 13% on O; and the lowest mode of the waves that double the cell, at q = (1/2, 0, 0), is 87 cm⁻¹, moving the atoms mostly along c, with 98% of its kinetic energy on Ca. A mode can be low because its atoms are heavy, so these shares needn't show which atom is held most loosely.", "At 600 K its phonons are strongly damped. Heat then also shifts their frequencies, which is left out, and can change the value by a third or more.", "A separate calculation of its harmonic spectrum, by frozen waves, found no imaginary mode at its own wavevectors.", "The remaining notes are on the crystal's structure and ground state.", "The crystal lies 159 meV per atom above another structure of this formula, a measured one (COD 9011472) in space group Pnma."]}, "run_times": {"this_property": ["Drawing of randomly displaced supercells: 6 s on 4 vCPUs (AMD EPYC).", "r²SCAN single point, 140 runs: from 4 s (78 atoms, 6 k-points) to 38 s (130 atoms, 9 k-points) on 16 vCPUs, summing to 28 min.", "r²SCAN single point, 6 runs (78 atoms, 4 k-points): 12 to 16 s each on 4 vCPUs (AMD EPYC), summing to 90 s.", "r²SCAN DFPT permittivity and Born charges with their ground state (26 atoms, 48 k-points, further k-points of its own for the field's response): 11 s on 16 vCPUs (AMD EPYC).", "phono3py and FourPhonon, phonon Boltzmann transport with three-phonon scattering and randomly sampled four-phonon processes, after a fit of force constants to given forces (26 atoms, 245 three-phonon q-points): 29 min on 16 vCPUs (AMD EPYC).", "Together these used 15 vCPU-hours."]}}